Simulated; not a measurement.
{"formula": "NaBa3Pu2O9", "space_group": "Cm", "property": "effective masses", "method": {"name": "r²SCAN without spin–orbit coupling or phonons, as the bare bands' conductivity masses, averaged over each edge's carriers at 300 K", "program": "The DFT code and BoltzTraP2 26.3.1"}, "notes": ["A carrier's mass is the harmonic mean over directions.", "The distance to the next band is the least at one k-point, among the states within 0.1 eV of the edge.", "The moments are held in their order, which a real crystal may have lost at 300 K. Another order, even of nearly the same energy, can halve or double a heavy mass.", "Values are capped at 50 mₑ. A heavier mass is only rough, and the interpolation's noise can make it far too light.", "In reality an actinide's 5f bands are much changed by spin–orbit coupling and by correlation, which are left out, so the figures for any edge that is made of them are only a rough guide.", "The remaining notes are on the crystal's structure and ground state.", "A partly filled 5f shell has several states in r²SCAN, and a calculation can end in one that is up to 0.1 eV per atom above the lowest, with another gap and another ranking of the magnetic orders. An order of the 5f electrons can distort a crystal far more here than it really does: in our tests it strained a cubic one by 3.5%.", "r²SCAN puts the filled 5f levels of plutonium too high and the empty ones too low, so the real gap may be much wider than r²SCAN's, as it was by 1.5 to 2 eV in our tests of three dioxides.", "r²SCAN can choose the wrong magnetic order, or give one to a crystal that really has none."], "caution": "Some of these results are doubtful; see the notes after them.", "structure": {"cell": {"a": 10.571, "b": 6.061, "c": 7.54, "beta": 90.84}, "sites": [["Na", "2a", 0, 0, 0], ["Ba", "2a", 0.005, 0, 0.4938], ["Ba", "2a", 0.3428, 0, 0.8538], ["Ba", "2a", 0.6718, 0, 0.1501], ["Pu", "2a", 0.3371, 0, 0.335], ["Pu", "2a", 0.6709, 0, 0.6652], ["O", "2a", 0.1631, 0, 0.2105], ["O", "2a", 0.5329, 0, 0.4649], ["O", "2a", 0.8053, 0, 0.8467], ["O", "4b", 0.073, 0.2673, 0.799], ["O", "4b", 0.2755, 0.2524, 0.5269], ["O", "4b", 0.3979, 0.2371, 0.1685]], "relaxed_in": "r²SCAN", "starting_structure": "a calculated one from the Alexandria database"}, "values": {"electron_mass_mₑ": 47, "electron_masses_by_direction_mₑ": {"along b": 16, "at 11° from a": "over 50", "at 11° from the normal to the ab plane": "over 50"}, "electron_density_of_states_mass_mₑ": 16, "effective_density_of_conduction_states_at_300_K_per_cm3": 1.6e+21, "distance_to_the_next_conduction_band_of_its_spin_eV": 0.02, "hole_mass_mₑ": 25, "hole_masses_by_direction_mₑ": {"along b": 11, "at 21° from [101]": 42, "at 2° from [10−1]": "over 50"}, "hole_density_of_states_mass_mₑ": 11, "effective_density_of_valence_states_at_300_K_per_cm3": 8.8e+20, "distance_to_the_next_valence_band_of_its_spin_eV": 0.01}, "ground_state": {"method": "r²SCAN", "program": "dft", "energy_above_hull_meV_per_atom": 42, "magnetic_order": "antiferromagnetic"}, "notes_on_the_results": {"notes": ["Electrons: 16.2 mₑ along b, 520 at 11° from a and 1200 at 11° from the normal to the ab plane, with a harmonic mean of 46.6. Their density-of-states mass, with all bands and valleys, is 16.2 mₑ. At the edge's own wavevector, the next band of its spin lies 0.10 eV higher. Among the states within 0.1 eV of the edge, that vertical distance falls to about 0.02 eV.", "Holes: 10.6 mₑ along b, 42.1 at 21° from [101] and 580 at 2° from [10−1], with a harmonic mean of 25.1. Their density-of-states mass, with all bands and valleys, is 10.7 mₑ. At the edge's own wavevector, the next band of its spin lies 0.21 eV lower. Among the states within 0.1 eV of the edge, that vertical distance falls to about 0.01 eV.", "HSE06 puts a band edge in another valley, so the masses may differ from these.", "The gap of these bands, 0.73 eV, is well under HSE06's, 2.53, so their edges may be other states than the real ones, or have other shapes.", "The magnetic cell is twice as large as the crystal's primitive cell. That folds the bands, so the next band can be the same one, brought from another wavevector.", "The remaining notes are on the crystal's structure and ground state.", "The crystal's relaxation began in space group P-3m1 with 15 atoms in the primitive cell, and didn't keep that symmetry.", "The ground state's moments on plutonium are the spins alone, without the orbital moments that spin–orbit coupling brings. The real moments on plutonium, and their order, may be quite different, or they may vanish."], "on_the_method": {"known_error": "We have no test on magnets or on bands as narrow as its electrons' and holes', whose masses depend strongly on the functional, and whose real carriers often hop as small polarons."}}, "run_times": {"this_property": ["r²SCAN single point with band energies, 4 runs (30 atoms, 72 k-points, spin-polarised): from 84 s (bands at 36 k-points) to 18 min (bands at 320 k-points) on 16 vCPUs, summing to 36 min.", "BoltzTraP2, band interpolation and Boltzmann transport (30 atoms, 16 bands, 65 irreducible k-points): 4 s on 4 vCPUs (AMD EPYC).", "Together these used 9.6 vCPU-hours."]}}